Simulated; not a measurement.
{"film": "amorphous TiSi₂O₆", "gas": "O₂", "method": "Plane-wave PAW DFT in VASP 6.6.1, at Γ, in fixed periodic cells with one neutral molecule or atom of the gas. The learned potential PET-MAD-S 1.6, with D3, proposed the sites and paths, and chose the optimiser's steps. It knows no spin, so it was shown N₂ in place of O₂. The search can therefore miss places where O₂ takes an electron from the film or reacts with it. Any structure here was then relaxed on r²SCAN+rVV10's own forces, with a cutoff of 400 eV and VASP's standard PAW datasets for most non-metals. Those settings also gave the vibrations, and leave multiple bonds such as N₂'s about 1% too long. Energies are single points at those structures, with more accurate datasets and a cutoff of 600 eV, in r²SCAN+rVV10, rev-vdW-DF2, PBE0-D3(BJ) and r²SCAN. The last lacks long-range dispersion, and any of them may prefer another site or path than the first's. O₂ is held in its triplet. Energies have no zero-point or thermal term, unless they say so.", "cells": "The film is modelled by 5 periodic cells, with no surface, which were chosen from 8 for a low energy and a wide gap. They were quenched from the melt, with springs to keep hot anions from pairing: 3 by the learned potential NEP89, under 1 GPa, at a median of about 10 K/ps and 2 by the learned potential PET-MAD-S 1.6 at a median of about 300 K/ps. The learned potential PET-MAD-S 1.6 then annealed each briefly and kept whichever of 210 or more local disturbances lowered it, and r²SCAN+rVV10 relaxed it to zero stress. This case tried 5 of them, with their atoms relaxed again in VASP.", "check_against_measurements": "This case has no verdict of its own. r²SCAN+rVV10's medians, with zero-point energy, were compared with measurements by marks that were set beforehand. Plain, melt-quenched amorphous SiO₂ passes, against silica glass. For He, Ne, H₂, O₂, Ar and N₂ the barriers to diffusion are off by 0.11 eV (14%) on average, and the permeabilities, at 200 to 1,000 °C, by a factor of 5. With Kr too, the permeabilities' activation energies are off by 0.16 eV (19%). Ar's barriers are too high, and O₂'s and N₂'s too low. SiO₂ of ordinary density that was built by bond switching is too open: its permeabilities are about 30 times too high, and their activation energies just miss their mark of 25%. A looser set of four barriers to diffusion, whose real films may differ from these cells, is off by 44%, and misses its mark of 35%. He's in amorphous ZrSiO₄ is within 1%, and water's is too low by under 10% in SiO₂ and by about a quarter in porous SiCOH, but H₂'s in hydrogenated carbon is six times too high. Against membranes that probably have pores or defects, with no mark, the activation energies of He and H₂ in SiC:H are six to eight times too high, and in the most methylated SiCOH, He's is about 20% too high and CO₂'s a third of the measured one. So a deposited film may pass a gas far more easily than these cells do.", "known_errors": "These are of the barrier to permeation in r²SCAN+rVV10, with percentages of the values' mean size. A case's cells scatter by 0.42 eV (37%) on average, as a standard deviation, so a median of five is itself rough. In cells of 22 films, nearly all of light elements, eight k-points or single points in a second code (our DFT code) each moved it by under 0.01 eV (under 1%) on average. Relaxing at the final settings moved it by 0.02 eV (1%), mostly through one cell that fell by a fifth. In the learned potential, eight copies of the cell with one molecule lowered it by 0.04 eV (3%) on average, and by up to 0.12 eV, in the 20 that converged. A harder search from another seed gave the same value, to 0.03 eV, in 24 of 28 cells, a lower one in two, a higher one in one, and no path in one. ", "film_alone": {"atoms_in_a_cell": {"O": 72, "Si": 24, "Ti": 12}, "density_g_per_cm3": 2.49, "median_gap_at_Γ_eV": {"r²SCAN+rVV10": 3.71, "rev-vdW-DF2": 3.31, "PBE0-D3(BJ)": 5.78, "r²SCAN": 3.71}}, "definitions": "A cell's path is the lowest that was found on which the gas can go on without end, in any one direction, through the periodic film. A window is a narrow place between two voids, and a top is a maximum of the energy along a path. The barrier to permeation is the highest top's energy minus the free gas's, and is negative where the whole path lies below that. The barrier to diffusion is that top's energy minus the cell's lowest site's, for a gas that has come to equilibrium among the sites. The gas has to stay whole, with no new covalent bond, though it may bind to a metal's ion, and H₂O, NH₃, HF and H₂ to any cation. Nothing here includes pinholes, cracks, grain boundaries, pores wider than a cell or transport after a reaction, any of which can carry far more in a real film. The potential searched the windows, dropping any hop in which the gas reacts, and it alone shows that a path joins up. DFT converged those of its tops that could be the highest, and their rivals, and then relaxed to both sides of the highest. A ring is a loop of the film's bonds at that top. The gas is followed in straight lines from the top to the minima on both sides, and may cross the smallest ring well before or after the top, which counts only if that ring is still whole. A larger ring is also named if one was found around the gas at the top. A top's lowest vibration is taken for the one along the path, and is left out. The gas's vibrations are harmonic, with the film held. One whose force constant is negative or under 0.05 eV/Å² is listed as soft, and is raised to that wherever it's used. The film's strain energy is that of its atoms as they stand, with the gas taken away, minus the relaxed film's. Two of the film's atoms count as bonded up to 0.33 Å beyond their covalent radii's sum, but not a metal to a metal, Si or Ge, nor two cations that only share an edge. A bond is listed as broken or made only if their distance also changes by more than 0.5 Å.", "cells_with_a_value": 5, "median_barrier_to_permeation_eV": {"r²SCAN+rVV10": 0.68, "rev-vdW-DF2": 0.85, "PBE0-D3(BJ)": 0.91, "r²SCAN": 0.95}, "methods_with_dispersion_agree_on_that": {"on_the_sign": true, "spread_eV": 0.23, "as_a_percent_of_r²SCAN+rVV10's": 34}, "median_barrier_to_diffusion_eV": {"r²SCAN+rVV10": 1.0, "rev-vdW-DF2": 1.09, "PBE0-D3(BJ)": 0.98, "r²SCAN": 1.01}, "r²SCAN+rVV10's_medians_with_the_gas's_zero-point_energy_eV": {"permeation": 0.73, "diffusion": 1.01}, "rough_permeability": {"about": "By transition-state theory at each cell's highest top alone: (kT/h) × (q_top/q_gas) × exp(−E/kT) × L²/(3V) ÷ RT. E is the barrier to permeation with no zero-point energy, L the path's repeat and V the cell's volume. q_top is the partition function of the gas's vibrations there, less the lowest, and q_gas the free ideal gas's in a unit volume, both from the bottoms of their wells. Every method takes r²SCAN+rVV10's vibrations. For a dilute gas, the flux through a film is this times the difference in pressure, divided by the thickness. It leaves out other paths and tops, tunnelling, the film's own motion and any change in the film on heating. It's therefore uncertain by a power of ten at best, and by many where the barrier is high, the film is cold or the cells differ.", "median_log10_of_mol_per_m_s_Pa": {"25 °C": {"r²SCAN+rVV10": -27.8, "rev-vdW-DF2": -30.7, "PBE0-D3(BJ)": -31.7, "r²SCAN": -32.4}, "200 °C": {"r²SCAN+rVV10": -23.2, "rev-vdW-DF2": -25.0, "PBE0-D3(BJ)": -25.7, "r²SCAN": -26.2}, "400 °C": {"r²SCAN+rVV10": -20.8, "rev-vdW-DF2": -22.1, "PBE0-D3(BJ)": -22.6, "r²SCAN": -22.9}, "900 °C": {"r²SCAN+rVV10": -18.3, "rev-vdW-DF2": -19.0, "PBE0-D3(BJ)": -19.2, "r²SCAN": -19.5}}, "r²SCAN+rVV10's_in_each_cell": {"25 °C": [-27.8, -24.8, -28.7, -28.8, -26.3], "200 °C": [-23.2, -21.2, -23.7, -23.9, -22.3], "400 °C": [-20.8, -19.3, -21.1, -21.3, -20.2], "900 °C": [-18.3, -17.3, -18.3, -18.6, -18.0]}}, "by_cell": {"cell 1": {"search": "The potential tried 74 windows and relaxed 38 hops among 32 sites, in 32,251 force calls. The path repeats after 11.4 Å. DFT was run at 1 of its 6 tops, and at 3 of rival paths.", "highest_top": {"energy_above_the_free_gas_eV": {"r²SCAN+rVV10": 0.68, "rev-vdW-DF2": 0.85, "PBE0-D3(BJ)": 0.91, "r²SCAN": 0.95}, "r²SCAN+rVV10": {"it_is": "a converged saddle", "zero-point_energy_above_the_free_gas's_eV": 0.05, "gas's_wavenumbers_per_cm": [160, 180, 260, 270, 1610], "gas's_bonds_Å": [1.227], "nearest_contacts_Å": "O···O 2.52, O···O 2.55, O···O 2.56, O···O 2.58, O···O 2.76, O···O 2.83", "gas's_Bader_charge": -0.06, "gas's_share_of_its_free_spin": 0.98, "from_its_centre_to_the_untouched_film's_nearest_atom_Å": 1.97, "film's_largest_move_Å": "O 0.69", "film's_strain_energy_eV": 0.35, "film's_bonds_changed": "none", "gas's_atoms_from_its_centre_Å": "O -0.25 -0.13 0.54; O 0.25 0.13 -0.54", "film's_atoms_within_4_Å_of_that_centre": "O -1.88 1.78 0.11; O 2.52 0.22 0.56; O 1.40 -2.09 0.69; O -0.95 -2.29 -1.07; O -1.48 0.74 -2.35; Si -2.51 0.92 -1.10; O 0.35 2.55 1.35; O -2.92 -0.54 -0.56; Si 2.22 -1.14 1.75; O 1.60 0.17 2.66; Ti 1.96 1.89 1.79; Ti 0.44 -3.21 -0.35; Si -1.10 3.02 0.76; Si -2.51 -2.09 -0.56; O 1.48 2.77 -1.74; O -2.61 -2.68 0.95; Si 3.78 1.10 -0.05"}}, "barrier_to_diffusion_eV": {"r²SCAN+rVV10": 1.0, "rev-vdW-DF2": 1.09, "PBE0-D3(BJ)": 1.14, "r²SCAN": 1.05}, "the_step_across_that_top_in_r²SCAN+rVV10": {"gas's_move_Å": 5.9, "film's_largest_move_Å": 0.5, "smallest_ring_found_that_the_gas_passes_through": "Ti₂Si₄O₆", "top_above_the_minima_on_its_two_sides,_at_the_relaxations'_settings_eV": [0.98, 0.3]}}, "cell 2": {"search": "The potential tried 72 windows and relaxed 31 hops among 23 sites, in 27,652 force calls. The path repeats after 11.8 Å. DFT was run at 2 of its 5 tops, and at 0 of rival paths.", "highest_top": {"energy_above_the_free_gas_eV": {"r²SCAN+rVV10": 0.53, "rev-vdW-DF2": 0.66, "PBE0-D3(BJ)": 0.69, "r²SCAN": 0.76}, "r²SCAN+rVV10": {"it_is": "a converged saddle", "zero-point_energy_above_the_free_gas's_eV": 0.04, "gas's_wavenumbers_per_cm": [100, 140, 220, 280, 1620], "gas's_bonds_Å": [1.224], "nearest_contacts_Å": "O···O 2.39, O···O 2.53, O···O 2.79, O···Si 2.80, O···O 2.87, O···O 2.87", "gas's_Bader_charge": -0.02, "gas's_share_of_its_free_spin": 0.98, "from_its_centre_to_the_untouched_film's_nearest_atom_Å": 1.98, "film's_largest_move_Å": "O 0.42", "film's_strain_energy_eV": 0.32, "film's_bonds_changed": "none", "gas's_atoms_from_its_centre_Å": "O -0.41 0.39 -0.24; O 0.41 -0.39 0.24", "film's_atoms_within_4_Å_of_that_centre": "O -1.85 -0.66 1.36; O 1.62 1.82 -0.72; O 1.00 -0.23 -2.57; Si 2.12 0.62 -1.74; O -1.00 -1.79 -2.01; O 2.99 -0.52 -1.01; O -0.73 1.51 2.87; Si 0.11 -1.44 -3.14; Ti -1.73 0.00 3.00; Ti -3.45 -0.99 0.67; O -1.78 3.19 1.06; O 0.78 3.37 1.59; Si -0.69 3.01 2.26; Si -2.60 -1.71 -2.32; Ti 1.38 3.62 -0.54; O -3.44 -1.74 -0.96"}}, "barrier_to_diffusion_eV": {"r²SCAN+rVV10": 0.86, "rev-vdW-DF2": 0.93, "PBE0-D3(BJ)": 0.95, "r²SCAN": 0.89}, "the_step_across_that_top_in_r²SCAN+rVV10": {"gas's_move_Å": 5.0, "film's_largest_move_Å": 0.2, "smallest_ring_found_that_the_gas_passes_through": "Ti₃Si₄O₇", "top_above_the_minima_on_its_two_sides,_at_the_relaxations'_settings_eV": [0.6, 0.79]}}, "cell 3": {"search": "The potential tried 72 windows and relaxed 36 hops among 32 sites, in 33,187 force calls. The path repeats after 16.3 Å. DFT was run at 3 of its 7 tops, and at 1 of rival paths.", "highest_top": {"energy_above_the_free_gas_eV": {"r²SCAN+rVV10": 0.74, "rev-vdW-DF2": 0.96, "PBE0-D3(BJ)": 0.94, "r²SCAN": 1.02}, "r²SCAN+rVV10": {"it_is": "a converged saddle", "zero-point_energy_above_the_free_gas's_eV": 0.05, "gas's_wavenumbers_per_cm": [160, 210, 230, 290, 1610], "gas's_bonds_Å": [1.226], "nearest_contacts_Å": "O···O 2.46, O···O 2.46, O···O 2.60, O···O 2.67, O···O 2.70, O···O 2.72", "gas's_Bader_charge": -0.04, "gas's_share_of_its_free_spin": 0.98, "from_its_centre_to_the_untouched_film's_nearest_atom_Å": 2.33, "film's_largest_move_Å": "O 0.34", "film's_strain_energy_eV": 0.32, "film's_bonds_changed": "none", "gas's_atoms_from_its_centre_Å": "O 0.03 0.28 0.55; O -0.03 -0.28 -0.55", "film's_atoms_within_4_Å_of_that_centre": "O -2.42 0.23 -0.81; O 2.32 0.19 -1.09; O 1.10 -2.25 0.71; O -1.67 -1.80 0.95; O 0.60 2.24 -1.36; Si 2.03 1.75 -0.82; Si -0.45 -2.79 0.56; O 2.04 2.01 0.77; Ti -2.88 -0.41 0.84; O -2.34 0.92 1.96; O -0.61 -3.27 -0.98; Si -2.73 1.45 -1.80; O -1.53 1.81 -2.83; Si -0.06 2.51 -2.80; O -0.69 -0.11 3.82; Ti 3.57 -0.99 -1.46"}}, "barrier_to_diffusion_eV": {"r²SCAN+rVV10": 1.0, "rev-vdW-DF2": 1.07, "PBE0-D3(BJ)": 0.98, "r²SCAN": 1.01}, "the_step_across_that_top_in_r²SCAN+rVV10": {"gas's_move_Å": 5.9, "film's_largest_move_Å": 0.7, "smallest_ring_found_that_the_gas_passes_through": "Ti₃Si₄O₇", "top_above_the_minima_on_its_two_sides,_at_the_relaxations'_settings_eV": [0.62, 0.71]}}, "cell 4": {"search": "The potential tried 73 windows and relaxed 34 hops among 26 sites, in 27,824 force calls. The path repeats after 11.8 Å. DFT was run at 1 of its 4 tops, and at 4 of rival paths.", "highest_top": {"energy_above_the_free_gas_eV": {"r²SCAN+rVV10": 0.73, "rev-vdW-DF2": 0.94, "PBE0-D3(BJ)": 0.97, "r²SCAN": 1.0}, "r²SCAN+rVV10": {"it_is": "a converged saddle", "zero-point_energy_above_the_free_gas's_eV": 0.05, "gas's_wavenumbers_per_cm": [180, 200, 240, 280, 1610], "gas's_bonds_Å": [1.225], "nearest_contacts_Å": "O···O 2.54, O···O 2.58, O···O 2.60, O···O 2.62, O···O 2.63, O···Si 2.84", "gas's_Bader_charge": -0.06, "gas's_share_of_its_free_spin": 0.97, "from_its_centre_to_the_untouched_film's_nearest_atom_Å": 2.09, "film's_largest_move_Å": "O 0.46", "film's_strain_energy_eV": 0.38, "film's_bonds_changed": "none", "gas's_atoms_from_its_centre_Å": "O -0.28 0.39 -0.38; O 0.28 -0.39 0.38", "film's_atoms_within_4_Å_of_that_centre": "O 0.26 -1.87 -1.68; O -2.16 -0.33 1.28; O 2.52 -0.06 -0.95; O 1.29 2.38 0.10; O -0.20 1.14 2.46; O -2.29 -1.53 -1.11; Si -1.39 0.08 2.64; Ti 1.74 -0.96 -2.28; Ti 0.34 2.64 1.58; Si -3.09 -0.89 0.11; Si -1.25 -2.05 -2.22; Ti 2.88 1.71 -0.40; O 0.84 0.19 -3.38; O -0.83 -1.30 3.32; O 3.23 0.94 1.46; O -1.22 3.38 1.07; O 1.91 -0.67 3.28"}}, "barrier_to_diffusion_eV": {"r²SCAN+rVV10": 1.05, "rev-vdW-DF2": 1.21, "PBE0-D3(BJ)": 1.22, "r²SCAN": 1.11}, "the_step_across_that_top_in_r²SCAN+rVV10": {"gas's_move_Å": 6.9, "film's_largest_move_Å": 0.1, "smallest_ring_found_that_the_gas_passes_through": "Ti₃Si₃O₆", "top_above_the_minima_on_its_two_sides,_at_the_relaxations'_settings_eV": [1.04, 0.86]}}, "cell 5": {"search": "The potential tried 71 windows and relaxed 16 hops among 30 sites, in 17,247 force calls. The path repeats after 11.8 Å. DFT was run at 1 of its 5 tops, and at 0 of rival paths.", "highest_top": {"energy_above_the_free_gas_eV": {"r²SCAN+rVV10": 0.58, "rev-vdW-DF2": 0.83, "PBE0-D3(BJ)": 0.83, "r²SCAN": 0.85}, "r²SCAN+rVV10": {"it_is": "a converged saddle", "zero-point_energy_above_the_free_gas's_eV": 0.05, "gas's_wavenumbers_per_cm": [170, 210, 230, 260, 1610], "gas's_bonds_Å": [1.226], "nearest_contacts_Å": "O···O 2.51, O···O 2.61, O···O 2.62, O···O 2.70, O···O 2.73, O···O 2.77", "gas's_Bader_charge": -0.05, "gas's_share_of_its_free_spin": 0.98, "from_its_centre_to_the_untouched_film's_nearest_atom_Å": 1.69, "film's_largest_move_Å": "O 1.02", "film's_strain_energy_eV": 0.28, "film's_bonds_changed": "none", "gas's_atoms_from_its_centre_Å": "O -0.56 0.23 -0.08; O 0.56 -0.23 0.08", "film's_atoms_within_4_Å_of_that_centre": "O -1.16 -1.81 -1.41; O 0.71 2.50 -0.39; O 0.26 1.53 2.15; O -1.25 -0.59 2.30; O -0.32 -2.73 0.90; O -0.36 1.43 -2.52; Si 1.03 1.99 -1.89; Si -0.23 -2.91 -0.69; O 2.16 0.85 -1.94; Si 0.96 2.62 1.21; Si -0.89 0.79 3.02; O 1.33 -2.78 -1.10; Si -0.96 -2.19 2.29; Si -2.77 -1.61 -1.30; O -3.22 -0.04 -1.61; O 3.44 -1.17 -0.93; O 2.57 2.48 1.41"}}, "barrier_to_diffusion_eV": {"r²SCAN+rVV10": 0.92, "rev-vdW-DF2": 1.14, "PBE0-D3(BJ)": 0.96, "r²SCAN": 0.96}, "the_step_across_that_top_in_r²SCAN+rVV10": {"gas's_move_Å": 6.0, "film's_largest_move_Å": 0.7, "smallest_ring_found_that_the_gas_passes_through": "Si₇O₇", "larger_ring_found_around_the_gas_at_the_top": "TiSi₇O₈", "top_above_the_minima_on_its_two_sides,_at_the_relaxations'_settings_eV": [0.9, 0.76]}}}, "run_times": ["r²SCAN+rVV10 relaxation and vibrations of the free gas, in VASP (2 atoms): 442 s on 16 vCPUs (AMD EPYC).", "single points in r²SCAN+rVV10, then rev-vdW-DF2, then r²SCAN, then PBE0-D3(BJ), in VASP, 16 runs (2 to 110 atoms): 340 to 11,421 s each on 16 vCPUs (AMD EPYC, Intel Xeon).", "r²SCAN+rVV10 relaxation of the film alone, in VASP, 11 runs (108 atoms): 319 to 4,721 s each on 16 vCPUs (AMD EPYC, Intel Xeon).", "the search for sites and paths with the learned potential PET-MAD-S 1.6, 5 runs (110 atoms): 1,989 to 8,305 s each on 16 vCPUs (AMD EPYC, Intel Xeon).", "r²SCAN+rVV10 relaxation of the gas at a site, in VASP, 15 runs (110 atoms): 719 to 2,978 s each on 16 vCPUs (AMD EPYC, Intel Xeon).", "r²SCAN+rVV10 search for the saddle at a top, in VASP, 16 runs (110 atoms): 1,097 to 2,324 s each on 16 vCPUs (AMD EPYC, Intel Xeon).", "r²SCAN+rVV10 relaxations from both sides of the highest top, in VASP, 5 runs (110 atoms): 4,666 to 8,986 s each on 16 vCPUs (AMD EPYC, Intel Xeon).", "single points in r²SCAN+rVV10, in VASP, 10 runs (108 atoms): 382 to 767 s each on 16 vCPUs (AMD EPYC, Intel Xeon).", "r²SCAN+rVV10 vibrations of the gas in the held film, in VASP, 10 runs (110 atoms): 1,713 to 2,909 s each on 16 vCPUs (AMD EPYC, Intel Xeon)."]}